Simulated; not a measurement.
{"series": "SiH3Cl* → SiH2Cl* + H* on δ-Ni₂Si(100)", "what_changes": "the layer that covers the face", "about": "These values are gathered from the members' own records, and the series may have further members that aren't given here. A pair of members is compared in the methods that have both. The methods disagree on it if two put it in opposite orders, each by more than any stated margin, and it's otherwise too close to tell if one is within that margin. Signs are counted likewise. A percentage is null where the mean size is within the margin. Agreement between methods doesn't show that they're right.", "quantities": [{"quantity": "the top above the free molecule, in eV", "methods_and_checks": ["Plane-wave PAW DFT. rev-vdW-DF2 made the structures and vibrations, from starts that learned potentials proposed, and r²SCAN+rVV10, optB88-vdW and RPBE are single points on those structures. optB88-vdW is close kin to rev-vdW-DF2, so their agreement shows little. RPBE has no dispersion, so it binds large fragments too weakly, to the slab and to each other. A star marks what is adsorbed. Energies are electronic, with no zero-point energy unless they say so. PET-MAD ran with D3 dispersion. A covered cell keeps its whole layer, and no barrier to getting through that is counted. Against 15 barriers of small molecules on Ru, Rh, Ir and NiAl, derived from measurements (three are those of functionals that match molecular beams, one of them RPBE), the mean absolute error was 0.41 eV (46% of the mean size) in rev-vdW-DF2, 0.50 (55%) in r²SCAN+rVV10, 0.35 (39%) in optB88-vdW and 0.16 (18%) in RPBE. On average rev-vdW-DF2 put the 7 from the gas 0.56 eV (77%) too low, the 5 splittings on the surface 0.29 eV (31%) too low and the 3 recombinations 0.28 eV (22%) too high. In rev-vdW-DF2, 29 differences between them of over 0.2 eV (0.87 on average) were 58% off, and 86% had the right sign. So rev-vdW-DF2 missed our pass mark (0.2 eV and 25%, with differences under 50% off and 85% right in sign). RPBE met it. Trends between faces are barely tested. No measured case had a halogen, a precursor or a large ligand, or was on Mo or a silicide. That check is of clean faces. Among spectators only two values were checked, water's binding among O on Ru and CO's barrier to burning among O on Rh (with 0.44 of a layer, against the measured 0.5), and the mean absolute error was 0.18 eV (20% of the mean size) in rev-vdW-DF2, 0.33 (37%) in r²SCAN+rVV10, 0.18 (21%) in optB88-vdW and 0.27 (30%) in RPBE. These are too few for a pass."], "members": [{"member": "none", "rev-vdW-DF2": -1.8, "r²SCAN+rVV10": -2.08, "optB88-vdW": -1.65, "RPBE": -1.02}, {"member": "CH2CHCH2*, 3 in the cell, or 2.9 a nm²", "note": "On the lowest proposed path DFT found no saddle, and its start relaxed straight to the products. Its own record lists doubts. ", "r²SCAN+rVV10": -1.64, "optB88-vdW": -1.23, "RPBE": -0.31}, {"member": "PF3*, 3 in the cell, or 2.9 a nm²", "note": "Its own record lists doubts.", "rev-vdW-DF2": -1.61, "r²SCAN+rVV10": -1.83, "optB88-vdW": -1.57, "RPBE": -0.84}, {"member": "CO*, 6 in the cell, or 5.7 a nm²", "note": "Its own record lists doubts. ", "rev-vdW-DF2": -1.34, "r²SCAN+rVV10": -1.61, "optB88-vdW": -1.28, "RPBE": -0.41}, {"member": "Cl*, 6 in the cell, or 5.7 a nm²", "note": "Its own record lists doubts.", "rev-vdW-DF2": -1.05, "r²SCAN+rVV10": -1.35, "optB88-vdW": -0.94, "RPBE": 0.06}, {"member": "Si*, 14 in the cell, or 13.4 a nm²", "note": "Its own record lists doubts.", "rev-vdW-DF2": 0.17, "r²SCAN+rVV10": 0.05, "optB88-vdW": 0.21, "RPBE": 0.85}]}]}